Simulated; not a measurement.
{"formula": "Ba2SrO3", "space_group": "P-3m1", "property": "surface energy and band edges", "of": {"face": "(1 0 -1 1)", "termination": "half a plane of O, with Ba at 0.50 Å, O at 1.00 Å and Sr at 1.56 Å beneath it as cut"}, "method": {"name": "r²SCAN on a slab, with HSE06 for the band edges that are marked so", "program": "dft", "known_error": "In our tests on ten faces, ionisation energies were on average 0.4 eV off in HSE06 and 0.8 in r²SCAN, and up to 1.1 and 1.7 too low (MgO), and seven faces' affinities 0.3 and 0.4 eV off on average, and up to 0.9 and 1.2; the surface energy is untested."}, "notes": ["The band edges are the crystal's own, and leave out the face's states in the gap.", "The cut leaves half of one plane on each side, and a face that ends in a whole plane can have very different values.", "The cut breaks 13.1 Ba–O (2.74 to 2.75 Å) and 5.2 Sr–O (2.64 Å) bonds per nm², for the two new faces together.", "The slab is bare and stoichiometric. A learned potential (PET-OMat) chose its cut and starting positions, from which r²SCAN relaxed it, with its middle held. A reconstruction may have been missed.", "The remaining notes are on the crystal's structure and ground state.", "The gap in r²SCAN is typically 20 to 30% too narrow, by our tests."], "caution": "Some of these results are doubtful; see the notes after them.", "structure": {"cell": {"a": 3.822, "c": 9.419}, "sites": [["Ba", "2d", "1/3", "2/3", 0.3265], ["Sr", "1a", 0, 0, 0], ["O", "1b", 0, 0, 0.5], ["O", "2d", "1/3", "2/3", 0.8467]], "relaxed_in": "r²SCAN", "starting_structure": "a calculated one from the Open Quantum Materials Database", "slab": {"atoms": 84, "thickness_A": 21.9, "surface_cell": {"a": 7.64, "b": 10.16, "gamma": 79.2}}}, "values": {"surface_energy_J_per_m2": 0.66, "ionisation_energy_eV": 3.6, "electron_affinity_eV": 0.83, "ionisation_energy_hse06_eV": 4.22, "electron_affinity_hse06_eV": 0.48, "gap_at_face_eV": 2.51, "filled_surface_states_above_valence_top_eV": 0.15, "empty_surface_states_below_conduction_bottom_eV": 0.11, "tensile_surface_stress_averaged_over_directions_N_per_m": 0.7, "outer_atoms_move_out_from_slab_middle_A": {"O": -0.17}}, "ground_state": {"method": "r²SCAN", "program": "dft", "energy_above_hull_meV_per_atom": 21, "magnetic_order": "none"}, "notes_on_the_results": {"notes": ["The lowest of the face's empty states lies only 0.94 eV under the vacuum level, and so may reach well outside the face.", "Another cut of this face gives 0.61 J/m², as the mean of its two sides."]}, "run_times": {"this_property": ["The learned potential PET-OMat, first guess at the structure, which DFT may not use (6 atoms): 15 s on 4 vCPUs (AMD EPYC).", "The learned potential PET-OMat, screening and relaxations of candidate slabs, 3 runs (at most 128 atoms): from 43 s (1 face) to 3.5 min (14 faces) on 16 vCPUs (AMD EPYC), summing to 5.1 min.", "r²SCAN relaxation in a fixed cell, 8 runs (cell with vacuum): from 16 s (30 atoms, 10 k-points, 5 steps) to 78 s (84 atoms, 6 k-points, 6 steps) on 16 vCPUs (AMD EPYC), summing to 5.2 min.", "r²SCAN single point, 6 runs: from 8 s (6 atoms, 144 k-points) to 34 s (30 atoms, 8 k-points, cell with vacuum) on 4 vCPUs (AMD EPYC), summing to 1.9 min.", "r²SCAN single point, 10 runs (cell with vacuum): from 11 s (30 atoms, 18 k-points) to 61 s (84 atoms, 6 k-points) on 16 vCPUs (AMD EPYC), summing to 4.7 min.", "r²SCAN single point with band energies, 4 runs (cell with vacuum): from 36 s (42 atoms, 12 k-points, bands at 21 k-points) to 1.9 min (84 atoms, 6 k-points, bands at 17 k-points) on 16 vCPUs (AMD EPYC), summing to 4.7 min.", "r²SCAN single point with band energies (6 atoms, 72 k-points, bands at 1 k-point): 5 s on 4 vCPUs (AMD EPYC).", "HSE06 single point (6 atoms, 72 k-points): 5 s on 16 vCPUs (AMD EPYC).", "HSE06 single point, 4 runs (cell with vacuum): from 43 s (30 atoms, 8 k-points) to 1.7 min (60 atoms, 4 k-points) on 16 vCPUs (AMD EPYC), summing to 4.9 min.", "Together these used 6.7 vCPU-hours.", "These runs were for 4 cuts of its faces together."]}}